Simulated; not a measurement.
{"formula": "Ti2Cr3Fe", "space_group": "R-3m", "property": "magnetic ordering temperature, exchange couplings and magnons", "method": {"name": "r²SCAN linear response, with a classical Monte Carlo", "program": "The DFT code and UppASD 6.0.2"}, "notes": ["The spins are turned slightly, with all the electrons free to relax, and the energy is mapped on E = −Σ J e·e over pairs of unit vectors, so a positive J favours parallel spins.", "The model leaves out anisotropy, which can hold a collinear order against a small gain.", "The Curie–Weiss temperature is much rougher than an ordering temperature, and can have the wrong sign where couplings compete.", "A coupling's neighbours are the number of such pairs that an atom of its first site has, on average.", "The remaining notes are on the crystal's structure and ground state.", "r²SCAN puts the magnetic metals Cr, Fe and Co too low in energy beside many of their compounds, so one that has been made can seem unstable, most of all where that element is among its competing phases.", "r²SCAN can give a metal moments that are too large, or that the real one lacks, and can choose the wrong order."], "caution": "Some of these results are doubtful; see the notes after them.", "values": {"curie_temperature_K": null, "mean_field_temperature_K": null, "curie_weiss_temperature_K": 73, "model_keeps_the_order": false, "magnon_bandwidth_meV": null, "mean_spins_with_what_they_induce_μB": {"Cr": 0.8, "Fe": 1.3}, "chief_couplings": [{"pair": "Cr–Cr", "distance_Å": 2.39, "neighbours": 4, "spins": "67% opposed", "J_meV": -44.1}, {"pair": "Cr–Cr", "distance_Å": 4.14, "neighbours": 1.33, "spins": "parallel", "J_meV": -2.1}, {"pair": "Cr–Cr", "distance_Å": 4.14, "neighbours": 2.67, "spins": "opposed", "J_meV": -0.6}, {"pair": "Cr–Cr", "distance_Å": 4.78, "neighbours": 2, "spins": "parallel", "J_meV": 4.6}, {"pair": "Cr–Cr", "distance_Å": 4.78, "neighbours": 2.67, "spins": "parallel", "J_meV": -2.4}, {"pair": "Cr–Cr", "distance_Å": 4.78, "neighbours": 1.33, "spins": "parallel", "J_meV": -0.4}, {"pair": "Cr–Fe", "distance_Å": 2.45, "neighbours": 0.667, "spins": "opposed", "J_meV": -30.2}, {"pair": "Cr–Fe", "distance_Å": 2.45, "neighbours": 1.33, "spins": "parallel", "J_meV": 19.8}, {"pair": "Cr–Fe", "distance_Å": 4.17, "neighbours": 1.33, "spins": "parallel", "J_meV": 3.9}, {"pair": "Cr–Fe", "distance_Å": 4.17, "neighbours": 1.33, "spins": "parallel", "J_meV": 2.5}, {"pair": "Cr–Fe", "distance_Å": 4.17, "neighbours": 1.33, "spins": "opposed", "J_meV": -1.1}, {"pair": "Cr–Fe", "distance_Å": 5.37, "neighbours": 1.33, "spins": "parallel", "J_meV": 4.8}, {"pair": "Cr–Fe", "distance_Å": 5.37, "neighbours": 2.67, "spins": "half opposed", "J_meV": 2.6}, {"pair": "Fe–Fe", "distance_Å": 4.78, "neighbours": 2, "spins": "parallel", "J_meV": -4.9}, {"pair": "Fe–Fe", "distance_Å": 4.78, "neighbours": 4, "spins": "parallel", "J_meV": -2.3}, {"pair": "Fe–Fe", "distance_Å": 4.9, "neighbours": 4, "spins": "parallel", "J_meV": 14.8}, {"pair": "Fe–Fe", "distance_Å": 4.9, "neighbours": 2, "spins": "parallel", "J_meV": -1.5}]}, "structure": {"cell": {"a": 4.779, "c": 12.159}, "sites": [["Ti", "6c", 0, 0, 0.3746], ["Cr", "9d", 0.5, 0, 0.5], ["Fe", "3a", 0, 0, 0]], "relaxed_in": "r²SCAN", "starting_structure": "a calculated one from the Alexandria database"}, "ground_state": {"method": "r²SCAN", "program": "dft", "energy_above_hull_meV_per_atom": 137, "magnetic_order": "ferrimagnetic", "kind_of_order_is_decided_in_this_method": false}, "notes_on_the_results": {"notes": ["In this calculation it is a metal. The moment on Ti (0.43 μB) counts as induced, and not as a spin. Induced moments are by Hirshfeld's partitioning. The spins of some of Cr are given the atoms' own moments, by Hirshfeld's partitioning, since the DFT code's figure for the moment that turns with each is much smaller, or of the other sign. The magnons depend on that choice, and are rough.", "All of one atom's couplings add up to: Cr +135, Fe +235 meV. In such a sum each counts as positive where it favours this order. The model fades them out between 12 and 24 Å, and each sum is of the faded ones, though the chief couplings are given whole. Pairs that the crystal's symmetry relates have different couplings in this order, which no Heisenberg model on a rigid lattice would give. One cause may be that the order strains the cell, so that the pairs' lengths differ from those listed by up to 0.10 Å. The couplings are therefore averaged for all but the magnons, and then add up to: Cr +75.8, Fe +79.8 meV. In the model, parallel spins lie 53 meV per spin above this order, with the structure held.", "Cooled in UppASD, the model ends in a spiral or canted state, 4.1 meV per spin below this order. That gain is 9.7% of the cooled state's energy. In that state the Cr–Cr pairs at 2.39 Å that are parallel in this order have a mean cosine of −0.47, and the Cr–Cr pairs at 2.39 Å that are opposed in this order have a mean cosine of −0.47.", "In a classical Monte Carlo (UppASD) the cooled state orders at 168 K, against 358 K in mean field. Since that state isn't the collinear order that was calculated, neither of its temperatures is given as a value. Couplings from small turns may not hold so far from the calculated order, so they suggest only that turning some spins would lower it. Pairs with the small moments of Cr carry 92% of the couplings. Such moments change their size as they turn, which the model leaves out, so the temperatures are rough. In a ferrimagnet the Curie–Weiss temperature describes only the susceptibility far above the transition, and says little about the transition itself.", "The response is on a k-mesh of 1,100 points, with a smearing of 0.1 eV.", "A metal's distant couplings converge slowly. In our test on 142 metals of up to 16 atoms, by the force theorem, a k-mesh 1.5 times as fine, with the couplings faded out by 36 Å, changed the mean-field temperature by a median 1%. It changed those stiffnesses and magnon speeds that we would give as values by a median 3%, and one in ten by over 14%, and it reversed the order's stability against small turns in 9 of the metals.", "The remaining notes are on the crystal's structure and ground state.", "The magnetic order is undecided, since the lowest states are too close to rank with confidence.", "In its magnetic order, a distortion strains the crystal by up to 2.5%, which is averaged out in the structure that is given."]}, "run_times": {"this_property": ["r²SCAN single point (6 atoms, 192 k-points, spin-polarised, light settings): 18 s on 4 vCPUs (Intel Xeon).", "r²SCAN single point with exchange couplings (6 atoms, 1,100 k-points, spin-polarised): 14 min on 8 vCPUs (Intel Xeon).", "UppASD, classical Heisenberg Monte Carlo temperature scan with the model's ground state and spin waves (4 spins and 5,754 couplings per cell, supercells of some thousands of spins): 12 min on 4 vCPUs (AMD EPYC).", "Together these used 2.7 vCPU-hours."]}}